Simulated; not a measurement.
{"formula": "LaBr2F", "space_group": "P6_3/mmc", "property": "relaxed structure and formation energy", "method": {"name": "r²SCAN+rVV10", "program": "dft", "known_error": "On layered crystals in our tests, it missed measured formation enthalpies by 0.08 eV per atom and volumes by 1.9% on average. Its competing phases and elements may have used any of our builds. Put on one zero, their energies agreed within 0.13 meV per atom in nine of ten, but about one magnetic run in fifty ended in another state."}, "notes": ["A learned potential took the relaxation's first steps, and DFT finished it. No distortion of lower symmetry was looked for, except any that an order of spins or orbitals brings, so the crystal may be unstable against one.", "The hull is built from a list of measured and predicted phases of these elements, in the same method. Most of those were relaxed by a learned potential and then loosely by DFT, which in a few left the potential's cell as it was.", "The formation energy is relative to double hcp La, solid Br₂ and F₂ molecules.", "The gap of a halide in r²SCAN+rVV10 is typically 25 to 35% too narrow, by our tests."], "structure": {"cell": {"a": 4.202, "c": 13.969}, "sites": [["La", "2b", 0, 0, 0.25], ["Br", "4f", "1/3", "2/3", 0.6094], ["F", "2c", "1/3", "2/3", 0.25]], "relaxed_in": "r²SCAN+rVV10", "before_relaxation": {"source": "a calculated one, made by putting other elements into a structure from the Materials Project or the Crystallography Open Database and relaxing it with the learned potential PET-OMat", "space_group": "P6_3/mmc", "cell": {"a": 4.244, "c": 14.869}, "sites": [["La", "2b", 0, 0, 0.25], ["Br", "4f", "1/3", "2/3", 0.6177], ["F", "2c", "1/3", "2/3", 0.25]]}}, "values": {"formation_energy_eV_per_atom": -3.058, "energy_above_hull_meV_per_atom": 3, "cohesive_energy_eV_per_atom": 5.08, "band_gap_eV": 4.09, "gap_is_direct": true, "least_direct_gap_eV": 4.09, "density_g_per_cm3": 4.94, "volume_Å3_per_atom": 26.71, "magnetic_order": "none", "dimensions_of_bonding": 2, "is_polar": false, "nearest_neighbours_Å": {"La–F": 2.43, "La–Br": 3.12}, "neighbours": {"La": "3 F at 2.43 Å and 6 Br at 3.12 Å", "Br": "3 La at 3.12 Å", "F": "3 La at 2.43 Å"}, "lowest_mixture_of_other_formulas": [{"formula": "LaBr3", "space_group": "P6_3/m", "share_of_atoms": 0.5, "formation_energy_eV_per_atom": -2.301, "structure_is_from": "the Materials Project"}, {"formula": "LaBrF2", "space_group": "R-3m", "share_of_atoms": 0.5, "formation_energy_eV_per_atom": -3.822, "structure_is_from": "our own calculations"}], "energy_above_that_mixture_meV_per_atom": 3}, "notes_on_the_results": {"notes": ["Through its 6 Br and 3 F, La shares faces with 6 La.", "The strongest bonds, judged by their lengths, form layers, and the shortest contact between those is Br–Br at 3.90 Å.", "Another structure of this formula, one from Alexandria in space group R3m, is level with the crystal, and has nearly the same volume.", "No moments survive from a start with parallel spins.", "The band gap is direct, at Γ."]}, "run_times": {"relaxation_and_ground_state": ["The learned potential PET-MAD, first guess at the structure, which DFT may not use (8 atoms): 10 s on 4 vCPUs (Intel Xeon).", "r²SCAN+rVV10 single point (8 atoms, 54 k-points, spin-polarised): 8 s on 4 vCPUs (Intel Xeon).", "r²SCAN+rVV10 relaxation (8 atoms, 54 k-points, 6 steps): 13 s on 4 vCPUs (Intel Xeon).", "r²SCAN+rVV10 relaxation (8 atoms, 243 k-points, 2 steps): 4 s on 16 vCPUs (Intel Xeon).", "r²SCAN+rVV10 single point with band energies, 2 runs (8 atoms, 72 k-points): 6 s (bands at 3 k-points) and 14 s (bands at 46 k-points) on 4 vCPUs (Intel Xeon).", "Together these used 4.5 vCPU-minutes."]}}